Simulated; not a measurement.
{"formula": "NaCrHf2F11", "space_group": "P-1", "property": "Bader charges", "method": {"name": "r²SCAN+U (U = 1 eV on Cr), with Bader's analysis of the density", "program": "our DFT code", "known_error": "In our tests on over 100 crystals, our DFT code's and VASP's mean charges of an element differed by 0.01 e in the median, and by about 0.3 e at most, in perchlorates, where our DFT code's match a calculation with all the electrons."}, "notes": ["A Bader charge is not an oxidation state: in a salt it's usually smaller, and in an alloy it also counts how the atoms share the space.", "Our own script averages the atoms' charges, and gives any maximum of the density on a bond between two like atoms of a non-metal or metalloid to those atoms.", "The values leave out spin–orbit coupling.", "The remaining notes are on the crystal's structure and ground state.", "In our tests on five chlorides and bromides, the gap in r²SCAN with a U was up to 1.5 eV too narrow. We have tested no fluoride, whose gap may be several eV too narrow.", "r²SCAN+U can choose the wrong magnetic order, or give one to a crystal that really has none."], "caution": "The crystal's structure or ground state is in some doubt; see the notes after the results.", "values": {"mean_charges_e": {"Na": 0.92, "Cr": 1.65, "Hf": 2.93, "F": -0.77}, "mean_basin_volumes_Å3": {"Na": 8.5, "Cr": 10.6, "Hf": 9.4, "F": 15.8}}, "structure": {"cell": {"a": 5.518, "b": 5.833, "c": 7.686, "alpha": 111.09, "beta": 96.37, "gamma": 106.02}, "sites": [["Na", "1a", 0, 0, 0], ["Cr", "1g", 0, 0.5, 0.5], ["Hf", "2i", 0.4883, 0.2666, 0.7664], ["F", "1f", 0.5, 0, 0.5], ["F", "2i", 0.2047, 0.9375, 0.7237], ["F", "2i", 0.2561, 0.5163, 0.3396], ["F", "2i", 0.2151, 0.3785, 0.6533], ["F", "2i", 0.2361, 0.8123, 0.1118], ["F", "2i", 0.3532, 0.3378, 0.0238]], "relaxed_in": "r²SCAN+U (U = 1 eV on Cr)", "starting_structure": "a guess, made by putting other elements into another crystal's structure, and relaxing or resizing it with learned potentials"}, "ground_state": {"method": "r²SCAN+U", "program": "our DFT code", "energy_above_hull_meV_per_atom": 5, "magnetic_order": "ferromagnetic", "kind_of_order_is_decided_in_this_method": false}, "notes_on_the_results": {"notes": ["The remaining notes are on the crystal's structure and ground state.", "The lowest calculated mixture of competing phases rests on the fitted energy of Cr, with which that metal's compounds are usually off by 0.1 eV for each of its atoms, and seldom by over 0.3. Alloys and other metal-rich compounds of Cr are left out in r²SCAN+U, and one of them might lower the mixture.", "The magnetic order is undecided, since the lowest states are too close to rank with confidence."]}, "run_times": {"this_property": ["Our DFT code, r²SCAN+U single point with Bader charges (15 atoms, 240 k-points, spin-polarised): 27 s on 16 vCPUs (AMD EPYC)."]}}